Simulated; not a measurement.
{"formula": "Zr2Rh3Si4", "space_group": "Cmce", "property": "orbital make-up of the electronic states", "method": {"name": "r²SCAN, with Löwdin's projections of the states", "program": "our DFT code", "known_error": "In our tests on 61 crystals, our DFT code and VASP agreed within 0.05 eV on a centre and 1 point on a share nine times in ten, but another choice of orbitals often changes a share by 10 to 60% of itself, and typically moves a centre by 0.1 eV, or by 0.3 for an early metal's d and 0.7 for a metal's p."}, "notes": ["Our DFT code projects the states on free atoms' orbitals, made orthogonal by Löwdin's method, and our own script averages over energy, so counts and shares are approximate.", "A shell's centre is the mean energy of the middle 80% of its filled states, over all its element's atoms, and its marks are the means around their 10% and 90% points. Its count includes its share of the bonds, so a formally empty shell has one too.", "Energies are from the Fermi level, and states are counted down to −12 eV, or −17 for Zr 4d and Si 3p. A shell may have gaps between its marks, so its centre is a mean and needn't be a level. Weight in a distant band can pull a mark far out, and the centre too.", "Densities of states are of both spins, and are converged to about 5%, except beside narrow peaks and in dips. Those at the Fermi level are averaged over about 0.1 eV, so beside a steep edge they take in its tail.", "The rest of the states lies in shells that aren't named, such as most elements' outer s, or in no orbital, as between the atoms. Most metals' empty p shells aren't projected on, so their neighbours' counts and shares take in part of that weight."], "values": {"filled_shells": {"Zr 4d": {"electrons_per_atom": 3.2, "centre_eV": -2.57, "lower_mark_eV": -6.9, "upper_mark_eV": -0.4}, "Rh 4d": {"electrons_per_atom": 8.4, "centre_eV": -3.53, "lower_mark_eV": -6.0, "upper_mark_eV": -1.4}, "Si 3p": {"electrons_per_atom": 2.8, "centre_eV": -4.11, "lower_mark_eV": -7.6, "upper_mark_eV": -1.0}}, "states_at_the_fermi_level_per_eV_per_atom": 0.32, "mean_states_per_eV_per_atom_in_ranges_from_the_fermi_level": {"−1.5 to 0 eV": 0.53, "−0.3 to 0 eV": 0.36, "0 to 0.3 eV": 0.3, "0 to 1.5 eV": 0.38}, "shares_at_the_fermi_level_percent": {"Zr 4d": 40, "Rh 4d": 28, "Si 3p": 22, "the rest": 9}, "states_at_the_fermi_level_per_eV_per_atom_of_its_element": {"Zr 4d": 0.58, "Rh 4d": 0.26, "Si 3p": 0.16}}, "structure": {"cell": {"a": 5.448, "b": 14.267, "c": 6.937}, "sites": [["Zr", "8f", 0, 0.0998, 0.401], ["Rh", "4a", 0, 0, 0], ["Rh", "8e", 0.25, 0.2691, 0.25], ["Si", "8e", 0.25, 0.4373, 0.25], ["Si", "8f", 0, 0.178, 0.0249]], "relaxed_in": "r²SCAN", "starting_structure": "a calculated one from the Open Quantum Materials Database"}, "ground_state": {"method": "r²SCAN", "program": "our DFT code", "energy_above_hull_meV_per_atom": 0, "magnetic_order": "none"}, "notes_on_the_results": {"notes": ["Within 1.5 eV of the Fermi level the density of states, per eV and atom and averaged over about 0.1 eV, is highest (0.88) at the lower end of that range. Within 1.5 eV of the Fermi level it is lowest (0.28) at +0.15 eV."]}, "run_times": {"this_property": ["Our DFT code, r²SCAN single point with density of states (18 atoms, 245 k-points, 1,690-point k-mesh for the density of states): 56 s on 16 vCPUs (AMD EPYC)."]}}